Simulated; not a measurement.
{"material": "amorphous Ta₅₇Al₄₃ oxide", "nominal_atomic_percent": {"Al": 14.01, "O": 67.43, "Ta": 18.57}, "how_its_cells_were_made": "The learned potential PET-MAD-S 1.6 cooled 6 melts of about 98 atoms (starting temperature 3800 to 4300 K) at 85 to 94 K/ps, with its pressure corrected to DFT's, to 45% of their starting temperature, and then to 300 K in a few ps. VASP, in r²SCAN+rVV10 without spin, then relaxed each glass's atoms and volume at 0 K. Springs kept the hot anions from pairing. So fast a quench leaves more disorder than a real glass has, and the composition may really crystallise or unmix.", "cell": "Number 2 of 6. One cell's values scatter about the glass's.", "atoms_in_the_cell": {"Al": 14, "O": 66, "Ta": 18}, "structure": {"method": "A learned potential's quench, last relaxed in r²SCAN+rVV10 by our DFT code.", "cubic_cell_side_angstrom": 11.17, "positions_angstrom": {"Al": [[7.07, 5.11, 6.55], [0.64, 10.79, 3.09], [1.25, 10.9, 5.94], [10.56, 1.52, 1.16], [4.29, 6.16, 5.99], [2.79, 8.73, 7.98], [4.56, 2.05, 11.14], [10.65, 8.48, 4.5], [8.64, 7.8, 6.8], [10.22, 5.16, 6.42], [6.93, 10.32, 6.03], [1.82, 6.95, 9.88], [11.12, 8.84, 7.85], [5.68, 7.82, 7.52]], "O": [[3.91, 3.63, 0.33], [0.45, 9.98, 4.66], [7.24, 3.92, 7.85], [9.03, 8.53, 3.78], [2.93, 6.41, 4.72], [0.03, 1.0, 6.15], [10.66, 0.12, 0.02], [3.16, 1.13, 0.39], [4.88, 6.32, 10.78], [7.78, 10.4, 1.97], [5.41, 6.85, 4.79], [8.06, 10.22, 10.02], [10.12, 4.31, 7.98], [3.26, 8.03, 9.67], [10.36, 5.4, 0.6], [0.87, 7.45, 0.13], [8.02, 6.27, 10.54], [3.99, 8.46, 1.38], [3.95, 7.7, 7.03], [4.87, 10.97, 2.35], [1.8, 9.93, 0.24], [3.64, 9.12, 4.17], [9.24, 8.51, 0.51], [1.43, 9.78, 7.27], [7.15, 4.42, 4.93], [8.89, 3.95, 2.46], [4.25, 5.98, 2.4], [8.74, 2.44, 6.04], [5.82, 6.11, 7.16], [7.04, 8.62, 6.57], [8.16, 6.57, 2.01], [9.22, 1.48, 8.58], [7.65, 1.81, 3.56], [3.97, 10.18, 8.03], [5.08, 1.6, 9.54], [8.92, 7.94, 8.51], [4.35, 1.94, 4.01], [2.37, 10.9, 2.74], [6.65, 8.35, 0.47], [0.29, 7.05, 3.93], [5.97, 1.75, 0.93], [10.94, 1.04, 2.75], [10.81, 9.38, 9.63], [8.51, 10.81, 5.44], [6.69, 0.21, 7.44], [1.2, 7.62, 8.37], [2.61, 0.57, 5.28], [6.61, 4.48, 1.12], [4.65, 10.2, 10.74], [6.16, 8.21, 9.18], [1.87, 5.28, 10.43], [4.29, 4.36, 5.86], [8.61, 3.76, 10.49], [0.34, 2.85, 0.52], [9.93, 10.42, 7.76], [4.0, 1.85, 7.03], [5.5, 10.74, 5.17], [10.09, 4.34, 4.85], [6.24, 8.39, 3.0], [1.89, 3.59, 4.83], [10.26, 8.27, 6.28], [1.38, 4.95, 2.46], [8.62, 6.06, 6.5], [11.14, 9.39, 2.24], [0.68, 5.67, 6.21], [8.8, 1.64, 0.91]], "Ta": [[9.63, 10.97, 9.62], [8.74, 3.38, 8.73], [7.97, 8.49, 2.26], [4.88, 5.07, 0.92], [4.86, 8.34, 10.84], [4.94, 0.59, 8.03], [7.98, 8.05, 10.16], [9.45, 0.78, 6.55], [8.48, 5.06, 0.95], [0.85, 4.62, 0.71], [3.38, 10.61, 1.04], [4.03, 11.07, 4.05], [8.52, 3.43, 4.28], [4.55, 7.66, 3.41], [1.3, 5.56, 4.44], [7.37, 1.04, 1.88], [0.11, 9.08, 0.42], [3.45, 2.77, 5.4]]}}, "density": {"method": "The volume that VASP's r²SCAN+rVV10 gave after the learned potential's quench.", "known_error": "It was 4% from the measured density (root mean square) in 45 oxide glasses and dense films.", "g_per_cm3": 5.59}, "thermal_conductivity": {"method": "Calculated by the harmonic theory of Allen and Feldman, in r²SCAN+rVV10 without spin, by our plane-wave PAW DFT code. That relaxed the cell's atoms again at its volume, to 0.003 eV/Å, and found its force constants by perturbation theory, at 500 eV and Γ. They were interpolated to 4×4×4 wavevectors, with the long-ranged forces of the Born charges. A mode's diffusivity sums its couplings to the others by the heat flux, and we gave that sum's delta function a Gaussian's standard deviation of 1.2 meV, which is four spacings of the lower half of the modes. The modes have Bose–Einstein statistics, and the structure is frozen at every temperature. Anharmonicity, the long free paths of sound waves, any electrons' heat and a film's interfaces are left out.", "known_error": "It usually reads low, and it failed its check on films. For about 55 bulk oxide glasses at room temperature, it gave a median 0.8 of the measured value, and 0.65 to 1.1 for eight in ten. About a quarter of those were measured as diffusivities, which we multiplied by our own heat capacities. For 19 oxide and nitride films the median was 0.8 too, but that range was 0.5 to 1.6, and it predicted the changes between one laboratory's films no better than assuming none. In–Zn and In–Ga–Zn oxides read 0.45 to 0.75, and no oxide of Hf or Zr could be checked. Other temperatures are nearly unchecked, and the cold values can be much lower still, as Si₃N₄'s was at 100 K.", "at_300_k_w_per_m_k": 0.653, "along_x_y_and_z_at_300_k_w_per_m_k": [0.636, 0.7, 0.624], "by_temperature_w_per_m_k": {"100 K": 0.334, "150 K": 0.456, "200 K": 0.542, "250 K": 0.605, "300 K": 0.653, "400 K": 0.718, "500 K": 0.757, "600 K": 0.781}}, "dielectric_response": {"method": "Perturbation theory in r²SCAN+rVV10 by our DFT code, on a shifted 2×2×2 mesh, with the ions' part from the harmonic modes at Γ. One soft mode can dominate that part in a cell.", "known_error": "These weren't themselves checked against measurements. In 356 oxide cells both constants were a median 2% above those of a method in VASP, whose static constant erred by about 25% against measured oxides. That one was 1.6 to 1.8 times too high for five of nine films with much La or Zr, and only 0.4 to 0.6 of the four highest measured constants, those of Nb₂O₅, SrTa₂O₆, LaLuO₃ and a bismuth borate.", "electronic_dielectric_constant": 3.32, "static_dielectric_constant": 11.2, "mean_born_charges_e": {"Al": 3.09, "O": -2.1, "Ta": 5.31}}, "run_times": ["r²SCAN+rVV10 relaxation, perturbation theory with a field and Allen–Feldman sums in our DFT code (98 atoms): 463 s on 16 vCPUs (AMD EPYC)."]}